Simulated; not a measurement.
{"film": "amorphous Ga–Zn oxide (Ga:Zn = 2:1)", "defect": "an oxygen vacancy", "method": "Plane-wave PAW DFT in VASP 6.6.1, with the potentials In_d, Ga_d_GW, Zn, O and H, at 450 eV, in a periodic amorphous cell of about 72 metal atoms, made self-consistent at the one k-point (¼, ¼, ¼). Each run begins with a rough one in PBEsol, which in a charged cell gives a BRMIX warning, as it starts from neutral atoms. Every run is a single point at a structure that r²SCAN relaxed in our DFT code, in a cell that a learned potential had quenched. A defect's structure is a minimum from a search about one site. It needn't be the lowest there, nor its charge the stable one. The cell has one defect for about 100 O, and a uniform background cancels any charge. Its O are matched to the perfect film's by the least movement, which also names any vacant site, and a distance from the defect is from the nearest of that site and its H. r²SCAN and LAK are meta-GGAs, and HSE06 is a screened hybrid. A quadrupole coupling, as NMR sees it, is C_Q = eQV_zz/h, where V_zz is the largest principal value in size of the electric field gradient at the nucleus, with the atoms at rest and no spin. η is that tensor's asymmetry, from 0 to 1, and near 1 the sign of C_Q means little. Q is 2.85783 for ²H, −25.58 for ¹⁷O, 772 for ¹¹⁵In, 107 for ⁷¹Ga and 122 for ⁶⁷Zn, in mb (Pyykkö, Mol. Phys. 116, 1328, 2018), the last good to 8%. The cores are frozen, so their polarisation is left out. The atoms described are any H, any hydroxyl's O, the nearest metal to any H on metal and, where electrons are trapped, the nearby metal or pair of metals whose spheres gain most s electrons in r²SCAN. Beside an H, those must also match the metals that hold the electrons in our DFT code. If that leaves no O or no metal, the most changed one is added, which is that within 4 Å whose 1s level the defect moves most, up or down. In, Ga and Zn count as bonded to O within 2.65, 2.35 and 2.5 Å, and to H within 2.45, 2.2 and 2.25, and H to O within 1.3.", "film's_making": "The film is modelled by 8 cubic, periodic and stoichiometric cells of 168 atoms, with no surface and no hydrogen of their own. A learned potential cooled each from a melt, at 10 K/ps from 1,900 to 700 K, at no pressure. r²SCAN relaxed the cells to zero pressure, though a cube keeps a shear stress of about 1 GPa, and aged them: it put a vacancy (neutral, and +2) or a proton at each O, or a hydride beside each metal atom, relaxed, undid that and relaxed again, and kept any form that was over 0.04 eV lower with no O–O or metal–metal bond. A wider search can still find lower ones. A sputtered or ALD film isn't made so, and its structure may differ.", "known_errors": "Against PySCF's r²SCAN with all electrons in 11 small molecules, the gradients at In, Ga and Zn were on average 10 to 12% too small with the usual potentials, and 2 to 4% with semicore ones, which free the next s and p shells. With either they were about 4% too small at O, and 3% too large at H. In four cells of amorphous InGaZnO₄, semicore potentials raised In's by 10%, Ga's by 9% and Zn's by 4%. No value here is corrected for that. In five defects' cells with the usual potentials, a cutoff of 600 eV or four k-points moved an element's in r²SCAN by under 1% on average. No larger cell was tried, and no second code has repeated a film.", "lab_check": "Against seven measured couplings of Zn, Ga and O in crystalline oxides and hydroxides, r²SCAN's median miss was 20%, which misses our bar of 15%, LAK's 20% and HSE06's 18%. r²SCAN's were 20 to 26% too small at three Ga, 43% at the one Zn, and up to 17% too large at three O. With semicore potentials, which we tried afterwards, its median miss was 18%. We found none at In or H, or in a film.", "series": "Quadrupole couplings: oxygen vacancies in amorphous Ga–Zn oxide (Ga:Zn = 2:1)", "cell": {"name": "cell 4, site 104", "atoms_with_no_defect": "Ga48 Zn24 O96", "side_Å": 12.8, "film's_density_g/cm³": 5.08}, "charge": "0", "metals_about_the_vacant_site_in_the_perfect_film": "Ga2Zn", "atoms_within_4_Å_of_the_defect_or_described_below,_by_their_numbers_in_this_cell,_xyz_in_Å": "the vacant site: 0.00 0.00 0.00; Ga 47: 1.05 -0.38 -0.93; Ga 34: -1.01 1.03 -0.69; O 106: 1.47 -2.22 -0.81; O 117: -0.19 0.73 2.69; O 153: -2.67 0.94 0.29; O 81: 2.79 0.35 -0.75; O 102: -1.73 0.42 -2.35; O 87: 2.41 -0.44 1.81; O 116: 1.24 0.08 -2.79; O 99: -0.86 2.84 1.21; O 84: -0.76 2.85 -1.31; Zn 61: 1.00 -0.70 3.03; Ga 32: 3.01 1.03 0.92; Ga 13: 0.46 2.40 2.51; Ga 43: -0.31 0.70 -3.46; O 158: 2.06 2.43 1.62; Ga 17: -3.44 -0.70 0.73; O 139: -2.55 -1.09 2.30; O 136: 0.11 -2.45 2.78; Ga 16: -2.54 2.24 1.58; O 163: -3.27 -1.74 -0.75; Zn 70: -2.48 -1.37 -2.53; Ga 18: 0.62 -3.48 -1.85", "nuclei": [{"nucleus": "¹⁷O of atom 99", "is": "the most changed O within 4 Å", "neighbours_(and_how_many_O_each_metal_has)": "Ga at 1.83 Å (4 O), Ga at 1.88 Å (5 O), Ga at 1.91 Å (4 O)", "from_the_defect_Å": 3.2, "in_the_perfect_film": "Ga at 1.85 Å (4 O), Ga at 1.94 Å (5 O), Ga at 1.99 Å (4 O), Ga at 2.25 Å (5 O)", "moved_from_there_Å": 0.14, "in_the_perfect_film_in_r²SCAN": {"C_Q_MHz": -2.39, "η": 0.97}, "C_Q_MHz": {"r²SCAN": 4.54, "LAK": 4.32, "HSE06": 4.68}, "η": {"r²SCAN": 0.38, "LAK": 0.39, "HSE06": 0.37}}, {"nucleus": "⁷¹Ga of atom 34", "is": "a metal with a share of the trapped electrons", "neighbours": "O at 1.91, 1.92 and 1.94 Å; nearest metal Ga at 2.51 Å", "from_the_defect_Å": 1.6, "in_the_perfect_film": "O at 1.84, 1.88, 1.89, 1.91 and 2.25 Å; nearest metal Ga at 2.84 Å", "moved_from_there_Å": 0.34, "s_electrons_gained_in_r²SCAN": 0.11, "in_the_perfect_film_in_r²SCAN": {"C_Q_MHz": -9.5, "η": 0.14}, "C_Q_MHz": {"r²SCAN": -18.1, "LAK": -19.6, "HSE06": -19.2}, "η": {"r²SCAN": 0.28, "LAK": 0.25, "HSE06": 0.25}}, {"nucleus": "⁷¹Ga of atom 47", "is": "a metal with a share of the trapped electrons", "neighbours": "O at 1.89, 1.89 and 1.92 Å; nearest metal Ga at 2.51 Å", "from_the_defect_Å": 1.46, "in_the_perfect_film": "O at 1.83, 1.83, 1.85 and 1.87 Å; nearest metal Zn at 2.85 Å", "moved_from_there_Å": 0.4, "s_electrons_gained_in_r²SCAN": 0.08, "in_the_perfect_film_in_r²SCAN": {"C_Q_MHz": 14.6, "η": 0.38}, "C_Q_MHz": {"r²SCAN": -19.3, "LAK": -20.7, "HSE06": -20.5}, "η": {"r²SCAN": 0.74, "LAK": 0.7, "HSE06": 0.72}}], "other_atoms_within_4_Å": {"columns": "the atom (and its neighbours), its distance from the defect in Å, C_Q in MHz in the perfect film in r²SCAN, the same here in r²SCAN, LAK and HSE06, and η here in r²SCAN", "rows": ["O 106 (Ga2Zn) 2.78 4.91 5.49 5.10 5.66 0.36", "O 117 (GaZn2) 2.80 5.26 4.72 4.44 4.84 0.86", "O 153 (Ga3) 2.84 3.95 4.83 4.50 5.02 0.30", "O 81 (Ga2Zn) 2.91 3.07 3.15 2.91 3.34 0.15", "O 102 (Ga2Zn) 2.95 4.45 3.86 3.56 4.06 0.44", "O 87 (GaZn2) 3.05 4.63 3.94 3.60 4.14 0.75", "O 116 (Ga2Zn) 3.06 4.24 3.58 3.37 3.71 0.55", "O 84 (Ga3) 3.23 -4.30 4.77 -4.39 5.02 0.95", "Zn 61 (4 O) 3.27 11.9 19.0 19.3 19.7 0.48", "Ga 32 (4 O) 3.31 13.3 -13.1 -13.1 -13.6 0.56", "Ga 13 (4 O) 3.51 27.5 22.9 23.3 23.9 0.71", "Ga 43 (4 O) 3.55 -10.6 -10.0 -10.2 -10.7 0.76", "O 158 (Ga2Zn) 3.58 5.78 5.63 5.25 5.82 0.79", "Ga 17 (4 O) 3.59 -15.9 -15.3 -15.3 -16.1 0.53", "O 139 (Ga2Zn, was Ga2) 3.61 5.35 6.19 5.79 6.37 0.39", "O 136 (Ga2Zn) 3.71 5.19 5.41 4.95 5.62 0.46", "Ga 16 (4 O) 3.74 -18.0 -12.3 -12.3 -13.0 0.19", "O 163 (GaZn2) 3.78 4.06 4.40 -4.09 4.59 0.99", "Zn 70 (4 O, was 3 O) 3.81 43.5 17.3 17.8 17.6 0.48", "Ga 18 (4 O) 3.99 19.8 19.7 19.7 20.5 0.76"]}, "run_times": ["r²SCAN ground state, with core levels and field gradients, in VASP, 2 runs (167 to 168 atoms): 624 to 762 s each on 16 vCPUs (AMD EPYC).", "LAK ground state, with core levels and field gradients, in VASP (167 atoms): 586 s on 16 vCPUs (AMD EPYC).", "HSE06 ground state, with core levels and field gradients, in VASP (167 atoms): 4,306 s on 16 vCPUs (AMD EPYC)."]}